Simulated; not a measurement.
{"formula": "Ga4As3N", "space_group": "P-43m", "property": "Seebeck coefficient against doping and temperature", "of": {"carriers": "electrons"}, "method": {"name": "Boltzmann equation at a constant relaxation time, on HSE06's bands with spin–orbit coupling, as our own script fitted them to its levels and r²SCAN's", "program": "The DFT code and BoltzTraP2 26.3.1", "known_error": "In our tests on five undoped semimetals at 300 K, it had the wrong sign in two, and missed the measured coefficients by 8 to 79 μV/K, while it gave another, Fe₂VAl, a false gap of about 1 eV. In later tests with the DFT code on ScAs and WSi₂, whose bands overlap by over 1 eV, it had the right signs, and missed their small coefficients by up to 7 μV/K. Our only test on a doped crystal whose bands overlap by over 0.1 eV in r²SCAN was Cu₃SbSe₄, which is really a semiconductor, and there it missed measured coefficients by up to 370 μV/K."}, "notes": ["BoltzTraP2 interpolated the bands from 154 k-points that symmetry leaves distinct, and misses further points near the edges by about 4 meV.", "Each mass is that of one parabolic band with as many electrons and the same conductivity or Seebeck coefficient. Those are of the electrons alone, and count the undoped crystal's own among them.", "While one sign of carrier conducts, the coefficient depends on how the relaxation time changes with energy, and not on its length. The second set of values has scattering in proportion to the density of states, which in doped crystals missed measurements by more, nearly always falling short, and sometimes had the wrong sign. Among undoped semimetals it had the measured sign in CoSi, NbP, NbAs, TaAs and ScAs, but on r²SCAN's bands not in Fe₂VAl.", "Doping only moves the Fermi level in the static crystal's bands, which is crude at 10²¹ per cm³. Phonon drag and polarons are left out, and whether the crystal can be so doped or so heated isn't calculated."], "caution": "Some of these results are doubtful; see the notes after them.", "values": {"net_doping_per_cm3": [1e+18, 1e+19, 1e+20, 1e+21], "seebeck_coefficient_microvolt_per_K": {"300 K": [-14, -48, -35, null], "600 K": [-15, -39, -68, null], "900 K": [-9, -25, -87, null]}, "seebeck_coefficient_with_scattering_by_density_of_states_microvolt_per_K": {"300 K": [-90, -75, -15, null], "600 K": [-90, -84, -33, null], "900 K": [-88, -85, -49, null]}, "conductivity_over_relaxation_time_1e18_per_ohm_m_s": {"300 K": [1.9, 2.1, 11, null], "600 K": [3.6, 3.8, 11, null], "900 K": [6.2, 6.4, 12, null]}, "undoped_seebeck_coefficient_microvolt_per_K": {"300 K": -10, "600 K": -12, "900 K": -7}, "undoped_seebeck_coefficient_with_scattering_by_density_of_states_microvolt_per_K": {"300 K": -91, "600 K": -90, "900 K": -89}, "undoped_conductivity_over_relaxation_time_1e18_per_ohm_m_s": {"300 K": 1.8, "600 K": 3.6, "900 K": 6.2}, "undoped_carriers_of_each_sign_per_cm3": {"300 K": 1e+19, "600 K": 2.1e+19, "900 K": 3.9e+19}, "fermi_level_above_the_conduction_band_bottom_eV": {"300 K": [0.07, 0.09, 0.33, null], "600 K": [0.11, 0.12, 0.32, null], "900 K": [0.15, 0.16, 0.31, null]}, "conductivity_mass_in_electron_masses": {"300 K": [0.22, 0.22, 0.25, null], "600 K": [0.24, 0.24, 0.25, null], "900 K": [0.25, 0.25, 0.26, null]}, "seebeck_mass_in_electron_masses": {"300 K": [0.21, 0.21, 0.25, null], "600 K": [0.22, 0.23, 0.26, null], "900 K": [0.24, 0.24, 0.26, null]}, "highest_power_factor_over_relaxation_time_1e10_W_per_m_K2_s": {"300 K": 1.5, "600 K": 5.3, "900 K": 11}, "doping_at_that_power_factor_per_cm3": {"300 K": 6e+19, "600 K": 1e+20, "900 K": 2e+20}, "seebeck_coefficient_at_that_power_factor_microvolt_per_K": {"300 K": -46, "600 K": -65, "900 K": -69}, "overlap_of_these_bands_eV": 0.08}, "structure": {"cell": {"a": 5.374}, "sites": [["Ga", "4e", 0.2226, 0.2226, 0.2226], ["As", "3c", 0, 0.5, 0.5], ["N", "1a", 0, 0, 0]], "relaxed_in": "r²SCAN", "starting_structure": "an ordered model of a disordered alloy, made by putting other elements into a structure from the Materials Project or the Crystallography Open Database and relaxing it with the learned potential PET-OMat"}, "ground_state": {"method": "r²SCAN", "program": "dft", "energy_above_hull_meV_per_atom": 221, "magnetic_order": "none"}, "notes_on_the_results": {"notes": ["The bands are r²SCAN's, corrected by a fit to HSE06's own levels at 67 k-points. Near the edges the fit misses a point that is left out of it by about 15 meV, on average.", "The bands have an overlap of 0.08 eV, against an overlap of 0.34 eV in r²SCAN with spin–orbit coupling. A narrow gap or an overlap can change much with the method, and these results with it. HSE06 was made self-consistent on a thin k-mesh, which can widen a narrow gap by about 0.05 eV.", "Within 0.3 eV of their bottom, the conduction bands have minima at R (one valley) and at Γ (one valley, 0.24 eV higher). Valleys with a barrier of under 15 meV between them count as one.", "If the real crystal has a gap, even HSE06 may leave it too narrow or closed, since the structure was relaxed without one, which can move the bonds that set it.", "The undoped crystal's own electrons and holes change the coefficient by 10 μV/K or more up to 10¹⁹ per cm³ at 300 K, up to 10¹⁹ at 600 K and up to 10²⁰ at 900 K, and the second set's often at heavier doping and lower temperature too. Those values hang on the overlap, and on giving electrons and holes the same relaxation time.", "The undoped values hang on the overlap, and the coefficient above all on the assumption that electrons and holes have the same relaxation time.", "A null Seebeck coefficient at one doping is where the Fermi level would lie over 0.5 eV beyond the overlap, which wasn't calculated.", "The highest power factor is sought among the dopings of 10¹⁷ to 10²¹ per cm³ that give the coefficient the carriers' own sign, and leave the Fermi level within 0.5 eV of the overlap. At 300, 600 and 900 K its coefficient is under 100 μV/K in size, so the carriers' own conduction of heat would leave a poor thermoelectric.", "The remaining notes are on the crystal's structure and ground state.", "The ground state's bands, in r²SCAN, touch or overlap only slightly, and that functional can close a real gap."]}, "run_times": {"this_property": ["r²SCAN+SOC single point with band energies, 8 runs (8 atoms, 500 k-points): from 12 s (bands at 4 k-points) to 31 s (bands at 124 k-points) on 16 vCPUs, summing to 3.1 min.", "Gaussian-process model of a hybrid's correction to the bands, 5 runs: 2 to 3 s each on 4 vCPUs, summing to 12 s.", "HSE06+SOC single point with band energies, 4 runs (8 atoms, 3×3×3 k-mesh, light settings): from 1.9 min (bands at 15 k-points) to 2.5 min (bands at 18 k-points) on 16 vCPUs (AMD EPYC), summing to 8.6 min.", "BoltzTraP2, band interpolation and Boltzmann transport (8 atoms, 12 bands, 154 irreducible k-points): 12 s on 4 vCPUs (AMD EPYC).", "BoltzTraP2, band interpolation and search for valleys (8 atoms, 12 bands, 154 irreducible k-points): 12 s on 4 vCPUs (AMD EPYC).", "Together these used 3.2 vCPU-hours."]}}